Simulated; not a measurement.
{"formula": "AcPt3Zn2", "space_group": "P6/mmm", "property": "plasma frequency and Fermi velocity", "method": {"name": "r²SCAN", "program": "The DFT code and BoltzTraP2 26.3.1", "known_error": "In our tests on 28 metals, its plasma frequencies missed the measured ones by 13% in the median and were mostly too high, most of all in the magnets Fe and FeSn, at 1.7 and 2.6 times the measured."}, "notes": ["BoltzTraP2 interpolated the bands from 360 irreducible k-points. The sums over the Fermi surface are at 300 K, without spin–orbit coupling. The plasma frequency is Drude's, unscreened. All electrons are taken to have one mean free path λ, which isn't calculated. Correlations that make electrons heavier are left out."], "structure": {"cell": {"a": 5.653, "c": 4.006}, "sites": [["Ac", "1a", 0, 0, 0], ["Pt", "3g", 0.5, 0, 0.5], ["Zn", "2c", "1/3", "2/3", 0]], "relaxed_in": "r²SCAN", "starting_structure": "a calculated one from the Alexandria database"}, "values": {"plasma_frequency_eV": 4.8, "rms_fermi_velocity_1e5_m_per_s": 7.02, "resistivity_times_mean_free_path_1e-16_ohm_m2": 16.1, "lowest_plasma_frequency_eV": 3.63, "highest_plasma_frequency_eV": 6.54, "resistivity_times_mean_free_path_along_best_axis_1e-16_ohm_m2": 9.88, "resistivity_times_mean_free_path_along_worst_axis_1e-16_ohm_m2": 23.4}, "ground_state": {"method": "r²SCAN", "program": "dft", "energy_above_hull_meV_per_atom": 0, "magnetic_order": "none"}, "notes_on_the_results": {"notes": ["The plasma frequency is 3.63 eV in the ab plane and 6.54 along c, with a root mean square of 4.80. On their own k-mesh, these sums have 0.33 states per eV and atom at the Fermi level.", "The resistivity times λ is 23.4 × 10⁻¹⁶ Ω m² in the ab plane and 9.88 along c, with a harmonic mean of 16.1."]}, "run_times": {"this_property": ["r²SCAN single point with band energies, 4 runs (6 atoms, 490 k-points): from 29 s (bands at 70 k-points) to 68 s (bands at 320 k-points) on 4 vCPUs (Intel Xeon), summing to 3.3 min.", "r²SCAN single point with band energies (6 atoms, 490 k-points, bands at 360 k-points): 16 s on 16 vCPUs (Intel Xeon).", "BoltzTraP2, band interpolation and Boltzmann transport, 3 runs (6 atoms, 6 bands): from 7 s (70 irreducible k-points) to 8 s (360 irreducible k-points) on 4 vCPUs (AMD EPYC), summing to 22 s.", "Together these used 19 vCPU-minutes."]}}